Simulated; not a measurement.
{"formula": "Ca3PuTi4O12", "space_group": "Pm", "property": "magnetic ground state among collinear orders", "method": {"name": "r²SCAN+U (U = 1.4 eV on Ti)", "program": "dft", "known_error": "On oxides and halides with a U in our tests, it told rightly whether a magnet has a net moment or is an antiferromagnet in 158 of 184, missed measured ordered moments by 0.3 μB on average, and gave an order to 10 of 11 that really have none."}, "notes": ["The moments are spins alone, and a site's is that within a sphere whose radius is about 0.4 of its atom's shortest bond.", "A label such as Ti1 counts that element's sites, in the structure's order.", "The values with spin–orbit coupling rest on a further run, with no atom moved and the spins started along c. All the others leave it out. A small change in an actinide's spin doesn't show that the coupling matters little.", "The polarisation is averaged over about 0.1 eV.", "A partly filled 5f shell has several states in r²SCAN, and a calculation can end in one that is up to 0.1 eV per atom above the lowest, with another gap and another ranking of the magnetic orders.", "The moments on plutonium are the spins alone, without the orbital moment, which opposes the spin and is usually as large or larger. The real moments on plutonium, and their order, may be quite different, or they may vanish. With five 5f electrons plutonium's real moment is about 1 μB at most, and with six it is zero, so a larger spin here doesn't mean a larger real moment."], "caution": "Some of these results are doubtful; see the notes after them.", "values": {"magnetic_order": "ferromagnetic", "kind_of_order_is_decided_in_this_method": true, "net_moment_μB_per_formula_unit": 6.0, "magnetisation_T": 0.31, "site_moments_μB": {"Pu": 4.41, "Ti1": 0.22, "Ti2": 0.18}, "spin_polarisation_at_fermi_level_percent": 98, "whole_band_gap_of_the_insulating_spin_eV": 3.57, "with_spin_orbit": {"sizes_of_spin_moments_μB": {"Pu": 4.21, "Ti": 0.21}, "net_spin_moment_μB_per_formula_unit": 5.84}, "without_it_on_the_same_k_points": {"sizes_of_spin_moments_μB": {"Pu": 4.41, "Ti": 0.2}, "net_spin_moment_μB_per_formula_unit": 6.0}, "list_of_orders": [{"order": "parallel spins", "energy_meV_per_magnetic_atom": 0}, {"order": "parallel spins with the moments on Ti reversed", "energy_meV_per_magnetic_atom": 1.4}, {"order": "spins opposed in all of the Pu–Pu pairs at 5.40 Å, none at 5.48 Å and none at 7.69 Å", "energy_meV_per_magnetic_atom": 5.3}, {"order": "spins opposed in all of the Pu–Pu pairs at 5.40 Å, all at 5.48 Å and none at 7.69 Å", "energy_meV_per_magnetic_atom": 19.6}]}, "structure": {"cell": {"a": 5.405, "b": 7.692, "c": 5.482, "beta": 90.41}, "sites": [["Ca", "1a", 0, 0, 0], ["Ca", "1a", 0.4881, 0, 0.5032], ["Ca", "1b", 0.5038, 0.5, 0.5871], ["Pu", "1b", 0.9898, 0.5, 0.0842], ["Ti", "2c", 0.4936, 0.2464, 0.0441], ["Ti", "2c", 0.9962, 0.2473, 0.5448], ["O", "1a", 0.5699, 0, 0.0719], ["O", "1a", 0.9176, 0, 0.5592], ["O", "1b", 0.0717, 0.5, 0.5362], ["O", "1b", 0.4212, 0.5, 0.0175], ["O", "2c", 0.1962, 0.217, 0.2474], ["O", "2c", 0.289, 0.2078, 0.7508], ["O", "2c", 0.7036, 0.2955, 0.3343], ["O", "2c", 0.7917, 0.2862, 0.8389]], "relaxed_in": "r²SCAN+U (U = 1.4 eV on Ti)", "starting_structure": "a guess, made by putting other elements into another crystal's structure, and relaxing or resizing it with learned potentials"}, "ground_state": {"method": "r²SCAN+U", "program": "dft", "energy_above_hull_meV_per_atom": 0}, "notes_on_the_results": {"notes": ["By their coarse meshes of k-points, the list's energies can be several meV off.", "The pairs that O bridges at over 140° are Ti–O–Ti at 3.79 to 3.90 Å (152 to 156°); and Pu–O–Pu at 5.40 Å (164°) and 5.48 Å (161°).", "This is the lowest state found from 33 collinear starts. The list's distances and energies, per Pu, are from rougher runs with fewer k-points, on the structure relaxed from parallel spins. With the two compared states relaxed and with the full k-points, the best other state (spins opposed in none of the pairs at 5.40 Å, all at 5.48 Å and none at 7.69 Å) lies 4.2 meV per Pu higher. The list leaves out further states, from +23 up.", "The electrons with a U may settle in several states, and this is the lowest that a search found in this cell.", "The ground state's Fermi level lies about 0.8 eV above a gap of about 0.4 eV, with 3 electrons between them for every 20 atoms. It is a half-metal, with its gap in the minority spin. r²SCAN puts the filled 5f levels of plutonium too high and the empty ones too low, which can close a gap, and then makes its magnetic order and spin polarisation unreliable.", "The crystal comes out as a metal with its U, which suits insulators: a U favours moments, and an order of charges or orbitals that would open a gap can be missed."]}}